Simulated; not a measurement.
{"formula": "YBiSe3", "space_group": "P2_1/m", "property": "point defect", "of": {"defect": "interstitial H"}, "method": {"name": "HSE06 supercell at one k-point, with the atoms held where r²SCAN+rVV10 left them after a search in PBEsol, and corrected for its size", "program": "VASP 6.6.1, with our DFT code for the band gap and the permittivities, and pydefect 0.10.1 for the correction", "known_error": "Hydrogen's levels were 0.09 eV from measured ones on average in eight semiconductors."}, "notes": ["Charges from +1 to −1 were calculated, in a supercell of 50 atoms whose images lie 10.9 Å apart. There, at one mean-value k-point, away from Γ, VASP relaxed eleven defect structures with PBEsol, and then, with r²SCAN+rVV10, the best at each charge that the defect held. A relaxation stops, often at its first step in the second functional, once it is predicted to gain under 4 meV more in the first or 8 meV in the second, and that gain is counted. One that runs out of steps may have up to 50 meV left. The size correction (after Kumagai and Oba) uses a static permittivity of 12 to 38 by axis.", "Only its likeliest places were calculated, so a lower one may have been missed. Only the nearest neighbours are listed, so longer bonds may be left out.", "The remaining notes are on the crystal's structure and ground state.", "Without spin–orbit coupling, the gap in r²SCAN+rVV10 of a compound of Pb, Bi or Po can be far wider than the real one, as it is in PbTe and Bi₂Te₃.", "With spin–orbit coupling a gap in r²SCAN+rVV10 is usually too narrow, so it needn't be nearer the real one than the gap without."], "values": {"host_band_gap_eV": 1.92, "stable_charges": [1, -1], "transition_levels": [{"charges": "+1/-1", "above_valence_band_eV": 1.39, "below_conduction_band_eV": 0.53}]}, "structure": {"cell": {"a": 7.117, "b": 4.118, "c": 10.389, "beta": 100.81}, "sites": [["Y", "2e", 0.235, 0.25, 0.4784], ["Bi", "2e", 0.3505, 0.25, 0.8555], ["Se", "2e", 0.5559, 0.25, 0.3531], ["Se", "2e", 0.748, 0.25, -0.0154], ["Se", "2e", 0.9761, 0.25, 0.6638]], "relaxed_in": "r²SCAN+rVV10", "starting_structure": "a calculated one from the Alexandria database"}, "ground_state": {"method": "r²SCAN+rVV10", "program": "our DFT code", "energy_above_hull_meV_per_atom": 36, "magnetic_order": "none"}, "notes_on_the_results": {"notes": ["VASP then ran HSE06 on three of the defect's structures and on the perfect cell, with the atoms held. Those are the states that were stable in r²SCAN or might become so, and the hybrid hasn't tested any other charge. The valence-band top is the perfect cell's highest level, moved by r²SCAN's step from its k-point to the true top, and the gap of 1.9 eV is HSE06's by our DFT code. These values leave out spin–orbit coupling, which narrows the ground state's gap by 0.78 eV.", "As the Fermi level rises through the gap, the defect's charge goes from +1 to −1. (+1/−1) lies 1.39 eV above the valence-band top and 0.53 eV below the conduction-band bottom. It takes more than one electron at once (negative U), and there the charge 0 lies 0.52 eV higher by a hydrogen-like estimate.", "Counting from the valence-band top, the study from r²SCAN+rVV10's energies, in the same gap, has (+1/−1) at 1.25 eV.", "At a charge of +1, it has 1 Se at 1.52 Å. At a charge of −1, it has 3 Y at 2.17 to 2.20 Å and 1 Se at 2.56 Å."]}, "run_times": {"this_property": ["Our DFT code, r²SCAN single point, 2 runs (10 atoms): 10 s (36 k-points) and 18 s (144 k-points) on 4 vCPUs (AMD EPYC).", "Our DFT code, r²SCAN single point with band energies (10 atoms, 36 k-points, bands at 89 k-points): 8 s on 16 vCPUs (AMD EPYC).", "Our DFT code, r²SCAN single point with band energies, 2 runs (10 atoms, 36 k-points): 14 s (bands at 19 k-points) and 16 s (bands at 41 k-points) on 4 vCPUs (AMD EPYC).", "Our DFT code, HSE06 single point with band energies (10 atoms, 36 k-points, bands at 5 k-points): 2.4 min on 16 vCPUs (AMD EPYC).", "Our DFT code, r²SCAN single point with band energies (10 atoms, 72 k-points, bands at 4 k-points): 16 s on 4 vCPUs (AMD EPYC).", "Our DFT code, r²SCAN DFPT Γ-point phonons, permittivity and Born charges with their ground state (10 atoms, 48 k-points, further k-points of its own for the field's response): 1.7 min on 16 vCPUs (AMD EPYC).", "pydefect, finite-size charge corrections, 13 runs: 2 to 4 s each on 4 vCPUs, summing to 38 s.", "Its runs, timed or not, include those on the perfect crystal, and the semilocal search for the defect's structures."]}}